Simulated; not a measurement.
{"what": "Decomposition of SiCl3OCH(CH3)2 in the gas", "formula": "SiC3H7OCl3", "about": "The first step by which one uncharged molecule falls into two, in the gas, which competes with atomic layer deposition. Routes of several steps, chains of radicals, reactions between molecules and those on surfaces weren't searched, and any of them can be far faster. The molecule is a precursor, a co-reactant or a possible by-product of a cycle that deposits a conductor, and may never have been made. Formulas show which atoms are joined, and no multiple bonds.", "method": {"program": "The DFT code, in Gaussian basis sets, with all electrons and scalar relativity (X2C), but for the values that are marked as in plane waves.", "search": "The learned potential OrbMol-v2 searched each species' shapes, conformers and spins. It also ranked the breaking of every bond outside a ring, and the usual eliminations, in which an atom or group moves through a ring of up to six to another that then leaves. It sought the saddles of up to six with low products. DFT followed the loss of each ligand from a metal, and what the potential found likeliest of the rest. Retro-ene steps, those that break two bonds of a ring, and most within one alkyl group weren't searched.", "structures": "The lowest few forms of each low spin, and the saddles, were relaxed in PBE0-D3(BJ), which also gave the harmonic vibrations. That used x2c-TZVPPall on C and H, and the energies' basis on other atoms.", "energies": "Single points on those structures, each with a search for lower electronic states, in x2c-TZVPPall (quadruple zeta from K on) with added diffuse functions, and with no counterpoise correction. Open shells are unrestricted, and so is a singlet where that lowers it. Each species has the spin that is lowest in ωB97M-V, which is the main method, and a saddle has the molecule's. ωB97M(2) is a double hybrid, which can fail badly for a partly filled d shell.", "CCSD(T)": "On restricted Hartree–Fock orbitals, in x2c-TZVPPall, plus MP2's change on going to x2c-QZVPPall with added diffuse functions. Hf to Hg instead have cc-pwCVTZ-PP and cc-pwCVQZ-PP, with core potentials. The valence is correlated, with any shells just under it. It isn't extrapolated to a complete basis.", "plane_waves": "Four functionals that are used on metals' surfaces are shown for comparison, and enter no rate. They are PAW single points on the same structures and spins, with 10 Å or more between periodic images, and cutoffs centred on 510 or 570 eV. RPBE has no dispersion, and optB88-vdW is close kin to rev-vdW-DF2, so their agreement shows little.", "thermal_terms": "An ideal gas of rigid rotors with unscaled harmonic vibrations, in one conformer. The entropy of modes under about 100 cm⁻¹ is damped by Grimme's formula. All the methods share these terms, and the spin–orbit shift.", "charges_and_bond_orders": "Intrinsic charges come from the DFT code's own form of intrinsic atomic orbitals, and bond orders are Wiberg–Mayer indices in similar orbitals.", "rates": "A channel with a saddle has transition-state theory's rate, with no tunnelling. One without is a rough ceiling, as no path was calculated: the equilibrium constant, times the rate at which its products would rejoin at every collision of hard spheres 5 Å across. That ceiling and kT/h cap every channel. A barrier to rejoining, a change of spin or the need to line up can make the real rate lower by powers of ten. Each is then slowed to 100 Pa of N2 by Lindemann and Hinshelwood's formula, with strong collisions and harmonic states. They're forward rates alone, and an error of 10 kJ/mol changes one 8-fold at 300 °C. The shared entropies' error can be tenfold too, and isn't in the spread."}, "check_against_measurements": "A check on 9 measured activation energies (of β-hydride elimination from alkyls of B, Al and Ga, and of the decay of SiH4, Si2H6 and GeH4) missed its marks, as only 5 gave a saddle in PBE0. With ωB97M-V added for such saddles, 9 of the same cases give one, and ωB97M-V is off by a mean of 10 kJ/mol (6.3%), and most on Si2H6, whose saddle lies under its products. Its changes between like molecules are 83% off, and too few are clear for a verdict. On 36 measured main-group bond enthalpies (nearly all to H, halogens or alkyls, and none of them to Ga or In), ωB97M-V is off by a mean of 10 kJ/mol (3.1%), and passes the marks that were set beforehand. Those had too few cases like this molecule's fastest channel to check it. Against 5 measured rates of silanes' and aluminium alkyls' eliminations at high pressure, the rates were off by a mean factor of 18.1 in ωB97M-V, 19.8 in PBE0-D3(BJ) and 86.0 in r²SCAN-D4. As free-energy barriers, in ωB97M-V, 8 differences between them of over 0.2 eV (0.68 on average) were 29% off, and 100% had the right sign. So ωB97M-V missed our pass mark (tenfold, with differences under 50% off and 85% right in sign). No transition metal's rate was checked, nor the slowing at low pressure.", "searched": {"starts_of_the_molecule": 24, "channels_ranked_by_the_learned_potential": 10, "saddles_sought": 2, "saddles_that_it_found": 2}, "channels": [{"reaction": "SiCl3OCH(CH3)2 → CH3CHCH2 + SiCl3OH", "how": "H moves from C to O through a ring of 4 atoms, and the bond between that O and C breaks", "products_less_the_molecule": {"enthalpy_at_298_K_kJ_per_mol": {"ωB97M-V": 69.2, "PBE0-D3(BJ)": 76.6, "r²SCAN-D4": 71.5, "ωB97M(2)": 71.8, "CCSD(T)": 66.1}, "agreement": "They agree on its sign, and span 10 kJ/mol, or 15% of ωB97M-V's.", "the_same_in_plane_waves": {"rev-vdW-DF2": 67.2, "r²SCAN+rVV10": 74.6, "optB88-vdW": 67.8, "RPBE": 30.1}, "PBE0-D3(BJ)_entropy_at_298_K_and_1_bar_J_per_mol_K": 184}, "saddle": {"notes": "It's the lowest of 16 tries with the learned potential, refined in PBE0-D3(BJ). Only the potential's own saddle, which lies close by, was followed downhill to both sides.", "over_the_molecule": {"enthalpy_at_298_K_kJ_per_mol": {"ωB97M-V": 219.8, "PBE0-D3(BJ)": 215.7, "r²SCAN-D4": 201.1, "ωB97M(2)": 224.1, "CCSD(T)": 229.9}, "agreement": "They agree on its sign, and span 29 kJ/mol, or 13% of ωB97M-V's.", "the_same_in_plane_waves": {"rev-vdW-DF2": 188.9, "r²SCAN+rVV10": 201.8, "optB88-vdW": 188.7, "RPBE": 183.9}, "PBE0-D3(BJ)_entropy_at_298_K_and_1_bar_J_per_mol_K": 11}, "in_PBE0-D3(BJ)": {"imaginary_wavenumber_cm⁻¹": 1149, "breaking": [{"bond": "C–H", "length_Å": 1.224, "PBE0_order": 0.54}, {"bond": "C–O", "length_Å": 2.225, "PBE0_order": 0.21}], "forming": [{"bond": "O–H", "length_Å": 1.508, "PBE0_order": 0.19}], "atoms_Å": "C 0.000 0.000 0.000; H -0.469 1.130 -0.041; H -0.780 -0.713 -0.243; H 0.466 -0.090 0.974; C 0.761 0.523 -1.052; H 1.667 1.067 -0.813; C 0.471 0.288 -2.469; H -0.569 0.013 -2.635; H 1.099 -0.566 -2.764; H 0.750 1.134 -3.093; O -0.255 2.471 -0.699; Si -1.096 3.383 -1.667; Cl -2.708 2.372 -2.466; Cl 0.030 3.988 -3.281; Cl -1.846 5.066 -0.787"}}, "forward_rate_at_300_°C": {"log10_per_s_in_100_Pa_of_N2": {"ωB97M-V": -6.4, "PBE0-D3(BJ)": -6.0, "r²SCAN-D4": -4.7, "ωB97M(2)": -6.8, "CCSD(T)": -7.3}, "in_ωB97M-V": {"at_high_pressure": {"log10_per_s": -6.4, "Arrhenius_energy_kJ_per_mol": 225, "log10_of_the_prefactor_per_s": 14.1}, "log10_of_the_share_of_10_Pa_of_this_reactant_that_this_step_alone_would_split_at_equilibrium": 0.0}}}, {"reaction": "SiCl3OCH(CH3)2 → SiCl3OCHCH3 + CH3", "how": "a covalent bond breaks", "products_less_the_molecule": {"enthalpy_at_298_K_kJ_per_mol": {"ωB97M-V": 374.4, "PBE0-D3(BJ)": 359.7, "r²SCAN-D4": 335.7, "ωB97M(2)": 380.4, "CCSD(T)": 373.3}, "agreement": "They agree on its sign, and span 45 kJ/mol, or 12% of ωB97M-V's.", "the_same_in_plane_waves": {"rev-vdW-DF2": 361.0, "r²SCAN+rVV10": 337.5, "optB88-vdW": 354.8, "RPBE": 319.7}, "PBE0-D3(BJ)_entropy_at_298_K_and_1_bar_J_per_mol_K": 187}, "ceiling_on_the_forward_rate_at_300_°C": {"log10_per_s_in_100_Pa_of_N2": {"ωB97M-V": -14.2, "PBE0-D3(BJ)": -12.9, "r²SCAN-D4": -10.7, "ωB97M(2)": -14.8, "CCSD(T)": -14.1}, "in_ωB97M-V": {"at_high_pressure": {"log10_per_s": -14.2, "Arrhenius_energy_kJ_per_mol": 375, "log10_of_the_prefactor_per_s": 20.0}, "log10_of_the_share_of_10_Pa_of_this_reactant_that_this_step_alone_would_split_at_equilibrium": -10.1}}}, {"reaction": "SiCl3OCH(CH3)2 → SiCl3OC(CH3)2 + H", "how": "a covalent bond breaks", "products_less_the_molecule": {"enthalpy_at_298_K_kJ_per_mol": {"ωB97M-V": 400.5, "PBE0-D3(BJ)": 380.6, "r²SCAN-D4": 375.5, "ωB97M(2)": 404.9, "CCSD(T)": 404.3}, "agreement": "They agree on its sign, and span 29 kJ/mol, or 7% of ωB97M-V's.", "the_same_in_plane_waves": {"rev-vdW-DF2": 391.1, "r²SCAN+rVV10": 375.5, "optB88-vdW": 388.5, "RPBE": 365.7}, "PBE0-D3(BJ)_entropy_at_298_K_and_1_bar_J_per_mol_K": 126}, "ceiling_on_the_forward_rate_at_300_°C": {"log10_per_s_in_100_Pa_of_N2": {"ωB97M-V": -19.2, "PBE0-D3(BJ)": -17.4, "r²SCAN-D4": -16.9, "ωB97M(2)": -19.6, "CCSD(T)": -19.6}, "in_ωB97M-V": {"at_high_pressure": {"log10_per_s": -19.2, "Arrhenius_energy_kJ_per_mol": 403, "log10_of_the_prefactor_per_s": 17.5}, "log10_of_the_share_of_10_Pa_of_this_reactant_that_this_step_alone_would_split_at_equilibrium": -12.9}}}], "these_channels_together": {"conditions": "10 Pa of the vapour in 100 Pa of N2. In ωB97M-V at 300 °C the fastest is SiCl3OCH(CH3)2 → CH3CHCH2 + SiCl3OH, which has the rate of its saddle. It's for single molecules, with no oligomer counted.", "fastest_of_them_at_300_°C": "the same in every method", "log10_of_the_forward_rate_per_s": {"100 °C": {"ωB97M-V": -17.3, "PBE0-D3(BJ)": -16.8, "r²SCAN-D4": -14.7, "ωB97M(2)": -17.9, "CCSD(T)": -18.7}, "200 °C": {"ωB97M-V": -10.7, "PBE0-D3(BJ)": -10.3, "r²SCAN-D4": -8.7, "ωB97M(2)": -11.2, "CCSD(T)": -11.8}, "300 °C": {"ωB97M-V": -6.4, "PBE0-D3(BJ)": -6.0, "r²SCAN-D4": -4.7, "ωB97M(2)": -6.8, "CCSD(T)": -7.3}, "400 °C": {"ωB97M-V": -3.4, "PBE0-D3(BJ)": -3.0, "r²SCAN-D4": -1.9, "ωB97M(2)": -3.7, "CCSD(T)": -4.1}}, "spread_across_methods_in_powers_of_ten": {"100 °C": 4.0, "200 °C": 3.2, "300 °C": 2.6, "400 °C": 2.2}, "°C_at_which_the_forward_rate_reaches_0.01_per_s": {"ωB97M-V": 455, "PBE0-D3(BJ)": 445, "r²SCAN-D4": 395, "ωB97M(2)": 470, "CCSD(T)": 490}, "°C_at_which_SiCl3OCH(CH3)2 → CH3CHCH2 + SiCl3OH_alone_would_split_1%_of_10_Pa_of_its_reactant_at_equilibrium": {"ωB97M-V": "under 25", "PBE0-D3(BJ)": "under 25", "r²SCAN-D4": "under 25", "ωB97M(2)": "under 25", "CCSD(T)": "under 25"}}, "species": [{"species": "SiCl3OCH(CH3)2", "spin_in_ωB97M-V": "singlet", "in_PBE0-D3(BJ)": {"bond_lengths_Å": {"C–H": [1.09, 1.1], "C–C": [1.51], "C–O": [1.44], "Si–O": [1.6], "Si–Cl": [2.02, 2.04]}, "dipole_moment_D": 2.27, "highest_filled_level_eV": -8.84, "orbital_gap_eV": 8.42, "zero_point_energy_kJ_per_mol": 275.2, "entropy_at_298_K_J_per_mol_K": 432, "atoms_Å": "C 0.000 0.000 0.000; H -1.035 0.284 -0.196; H 0.023 -1.052 0.290; H 0.372 0.597 0.833; C 0.841 0.221 -1.235; H 1.882 -0.047 -1.015; C 0.368 -0.569 -2.431; H -0.660 -0.296 -2.678; H 0.402 -1.638 -2.216; H 0.997 -0.371 -3.299; O 0.781 1.619 -1.573; Si 2.045 2.607 -1.571; Cl 2.900 2.707 0.274; Cl 1.390 4.436 -2.120; Cl 3.480 1.970 -2.867"}}, {"species": "CH3", "spin_in_ωB97M-V": "doublet", "in_PBE0-D3(BJ)": {"bond_lengths_Å": {"C–H": [1.08]}, "atoms_Å": "C 0.000 0.000 0.000; H 0.208 0.568 0.894; H -0.318 -1.029 0.076; H 0.110 0.460 -0.970"}}, {"species": "SiCl3OCHCH3", "spin_in_ωB97M-V": "doublet", "in_PBE0-D3(BJ)": {"bond_lengths_Å": {"C–H": [1.08, 1.09, 1.1], "C–C": [1.47], "C–O": [1.37], "Si–O": [1.62], "Si–Cl": [2.02, 2.03]}, "atoms_Å": "C 0.000 0.000 0.000; H -0.159 -0.343 -1.032; H -0.946 0.393 0.372; H 0.725 0.817 -0.041; C 0.474 -1.086 0.873; H -0.199 -1.756 1.396; O 1.710 -1.592 0.563; Si 2.573 -2.624 1.464; Cl 4.188 -3.135 0.370; Cl 3.154 -1.761 3.202; Cl 1.471 -4.272 1.901"}}, {"species": "SiCl3OC(CH3)2", "spin_in_ωB97M-V": "doublet", "in_PBE0-D3(BJ)": {"bond_lengths_Å": {"C–H": [1.09, 1.1], "C–C": [1.48], "C–O": [1.39], "Si–O": [1.62], "Si–Cl": [2.02, 2.03]}, "atoms_Å": "C 0.000 0.000 0.000; H -0.774 -0.226 0.733; H 0.007 1.089 -0.156; H -0.272 -0.462 -0.951; C 1.317 -0.480 0.472; C 1.771 -0.306 1.869; H 2.618 -0.957 2.095; H 0.962 -0.532 2.564; H 2.095 0.728 2.056; O 2.332 -0.386 -0.475; Si 2.936 -1.667 -1.253; Cl 4.349 -0.962 -2.511; Cl 1.498 -2.639 -2.307; Cl 3.769 -2.994 0.039"}}, {"species": "H", "spin_in_ωB97M-V": "doublet"}, {"species": "CH3CHCH2", "spin_in_ωB97M-V": "singlet", "in_PBE0-D3(BJ)": {"bond_lengths_Å": {"C–H": [1.08, 1.09], "C–C": [1.32, 1.49]}, "atoms_Å": "C 0.000 0.000 0.000; H 0.525 0.502 0.806; H -0.525 0.626 -0.711; C 0.003 -1.321 -0.107; H -0.538 -1.779 -0.932; C 0.697 -2.253 0.824; H 1.432 -2.864 0.292; H 1.212 -1.713 1.619; H -0.012 -2.948 1.284"}}, {"species": "SiCl3OH", "spin_in_ωB97M-V": "singlet", "in_PBE0-D3(BJ)": {"bond_lengths_Å": {"O–H": [0.96], "Si–O": [1.62], "Si–Cl": [2.02, 2.03]}, "atoms_Å": "O 0.000 0.000 0.000; H 0.951 0.058 -0.100; Si -0.927 0.239 -1.302; Cl -0.520 -1.119 -2.757; Cl -0.641 2.092 -2.082; Cl -2.839 0.039 -0.691"}}], "relaxed_again_in_plane_waves": {"method": "From the same search, relaxed in rev-vdW-DF2 with the spin held, and with vibrations by finite differences. Its entropy is harmonic, at 1 bar, with softer modes raised to 50 cm⁻¹.", "species": [{"species": "SiCl3OCH(CH3)2", "in_rev-vdW-DF2": {"spin": "singlet", "entropy_at_298_K_J_per_mol_K": 445, "wavenumbers_cm⁻¹_(imaginary_as_negative)": "24 39 82 146 154 193 222 230 249 285 342 407 427 480 569 602 732 880 907 919 1027 1089 1128 1163 1317 1342 1355 1371 1430 1435 1444 1458 2911 2950 2954 3020 3027 3030 3031"}}]}, "run_times": ["search over shapes, conformers and spins, with the learned potential OrbMol-v2, 6 runs (4 to 15 atoms): 16 to 72 s each on 4 vCPUs (AMD EPYC, Intel Xeon).", "rev-vdW-DF2 relaxations and vibrations in plane waves, in the DFT code (15 atoms): 1,347 s on 8 vCPUs (AMD EPYC).", "single points in four functionals in plane waves, in the DFT code, 9 runs (1 to 15 atoms): 67 to 289 s each on 8 vCPUs (AMD EPYC).", "PBE0-D3(BJ) relaxations and vibrations, in the DFT code, 2 runs (14 to 15 atoms): 181 to 237 s each on 8 vCPUs (AMD EPYC).", "single points in four functionals, with PBE0's charges and bond orders, in the DFT code, 3 runs (14 to 15 atoms): 60 to 96 s each on 8 vCPUs (AMD EPYC).", "survey of the ways to fall apart, with the learned potential OrbMol-v2 (15 atoms): 57 s on 4 vCPUs (AMD EPYC).", "CCSD(T) in a triple-zeta basis, and MP2 in a quadruple-zeta one, in the DFT code, 3 runs (11 to 15 atoms): 193 to 460 s each on 16 vCPUs (AMD EPYC).", "PBE0-D3(BJ) relaxations and vibrations, in the DFT code, 5 runs (1 to 11 atoms): 3 to 431 s each on 4 vCPUs (AMD EPYC).", "single points in four functionals, with PBE0's charges and bond orders, in the DFT code, 5 runs (1 to 11 atoms): 4 to 121 s each on 4 vCPUs (AMD EPYC).", "CCSD(T) in a triple-zeta basis, and MP2 in a quadruple-zeta one, in the DFT code, 2 runs (1 to 4 atoms): 2 to 4 s each on 4 vCPUs (AMD EPYC).", "CCSD(T) in a triple-zeta basis, and MP2 in a quadruple-zeta one, in the DFT code, in which at least one calculation stopped for want of memory (14 atoms): 75 s on 16 vCPUs (AMD EPYC).", "CCSD(T) in a triple-zeta basis, and MP2 in a quadruple-zeta one, in the DFT code (14 atoms): 626 s on 32 vCPUs (AMD EPYC).", "search for a saddle point, with the learned potential OrbMol-v2, 2 runs (15 atoms): 218 to 238 s each on 4 vCPUs (AMD EPYC).", "CCSD(T) in a triple-zeta basis, and MP2 in a quadruple-zeta one, in the DFT code, 2 runs (6 to 9 atoms): 7 to 16 s each on 8 vCPUs (AMD EPYC).", "PBE0-D3(BJ) saddle search and vibrations, in the DFT code (15 atoms): 107 s on 8 vCPUs (AMD EPYC)."]}